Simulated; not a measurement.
{"property": "formation energy and charge levels of a defect in a 2D semiconductor or insulator", "host": "monolayer InSe (GaSe type)", "formula": "InSe", "defect": "Ga on a site of In beside a vacancy on a site of Se", "symbol": "Ga_In–v_Se", "series": ["Atoms on a site of In, beside a vacancy on a site of Se, in monolayer InSe, with what is put in changing", "Monolayers with Ga on the site of a cation beside a vacancy on the site of an anion, with the host changing"], "method": "Plane-wave PAW DFT in our DFT code, on a free-standing monolayer that repeats only in its plane, with no symmetry and no vibrations. r²SCAN+rVV10 made 73 rough relaxations in a cell of 36 sites at one k-point, from different sites, remade bonds, random moves and net spins, and from the lowest neutral shapes among 120 relaxations in the learned potential PET-MAD and in another. r²SCAN+rVV10 relaxed the lowest few at each charge in the main cell of 144 sites at Γ, and HSE06, which has no dispersion here, relaxed the lowest few of those, and each charge's shape at the next. r²SCAN+rVV10 also tried HSE06's lowest. rev-vdW-DF2 relaxed only r²SCAN+rVV10's lowest, or failing that HSE06's. Each of these three functionals has its own lattice, which is held. Forces were brought under 0.025 eV/Å. The charges from −2 to +2 were tried. The screened hybrid is a single point on HSE06's structure. It is r²SCAN with a share of exact exchange that follows the sheet's calculated screening, from 14% at short range to 100% at long range. Spin–orbit coupling is only in the values that name it, which are single points with any moment along the normal. Each listed charge's lowest state in the main cell was tested by our DFT code's search for lower electronic states. A charged cell is corrected to a lone defect by our own form of the dielectric-slab correction (after Komsa and others, Phys. Rev. X 4, 031044), with r²SCAN+rVV10's static polarisabilities and the far atoms' potentials.", "lab_check_and_known_error": "This kind missed its lab check for levels, sites and ionisation energies, and passed it for the type of doping. The levels were measured by tunnelling in Mo and W dichalcogenides on substrates, while these sheets are free, and are themselves uncertain by 0.1 to 0.35 eV. With spin–orbit shifts added, HSE06's one-electron levels missed 21 measured depths by 0.30 eV on average (14% of the gap, against a mark of 10%), mostly by being shallower, and ordered 87% of clearly different pairs rightly. Its charge transition levels missed 12 by 0.29 eV (15%), the screened hybrid's by 0.27 (14%), and both ordered only 55% rightly. HSE06 had the measured type of doping in 24 of 26 cases, and the site, shape or spin in 10 of 14, some of them measured on thicker crystals, and two hosts' ionisation energies missed by 3% on average. Before doubtful measurements were set aside those were 25 of 29, 10 of 15 and, for three hosts, 6%. No formation energy was checked against a measurement. In r²SCAN+rVV10, and mostly in Mo and W dichalcogenides, a cell about twice as large moved formation energies and levels by 0.02 eV on average (under 1% of the mean energy or gap), though a shallow carrier's can move by 0.2. In that functional VASP repeated 49 formation energies to 0.02 eV on average (0.7% of their mean size), and 99 levels to under 0.01 eV (0.3% of the gap). In 59 cases from across this kind, a search with three times the starts found an HSE06 state that was over 0.1 eV lower (4% of a typical gap) at 10 of 195 charges, by up to 0.85 eV, though at none in a Mo or W dichalcogenide.", "definitions": "A defect counts as named while its guests stay near their sites and no other atom leaves its own by most of a bond. Other defects of the same atoms, such as swaps, weren't searched in full. Charge transition levels are thermodynamic, between the lowest shapes and spins found at each charge, and include the weakly screened energy of charging a sheet in vacuum. Of the band gaps, only the screened hybrid's and G₀W₀'s have that energy too, so a level just beyond another method's edge (a negative depth) can be inside a free sheet's gap. The screened hybrid's depths can be a few tenths of an eV too large, as its gap is mostly wider than G₀W₀'s and lacks spin–orbit coupling. A substrate or a dielectric would narrow the gap, and make donors and acceptors shallower. A carrier spreads over the cell if its mean weight on the outer half of the atoms is over 60% of that on all. A charge that is only such a carrier isn't counted, and a method that doesn't hold a charge has no value for its levels. A defect that is positive at mid-gap acts as a donor, and one that is negative as an acceptor, while a neutral one may still be a deep trap. There two charges are given where a level lies within 0.1 eV, and a neutral defect's spread carrier counts as given up. The screening length is 2π times the in-plane polarisability. One-electron levels are Kohn–Sham eigenvalues above that method's valence band, aligned by the far atoms with no charge correction. They're among the ten bands on either side of the last filled one, less those that spread over the cell. Without spin or spin–orbit coupling each holds two electrons. HSE06's solid reservoirs have r²SCAN+rVV10's cells, which are scaled to its own minimum unless they hold layers, chains or molecules. In a limit that is rich in one of the host's elements, the monolayer sets the other's, and no further compound is considered. A method in which the monolayer is unstable against its elements has no such limits. Heights count from the bent sheet, and nearest atoms are in Å from the defect's middle, with z along the normal. Moments are Hirshfeld's. A small v is a vacancy.", "notes": ["In HSE06 the charge -1 is stable over less than 0.15 eV, which is within the method's error."], "host_values": {"lattice_constants_Å": {"HSE06": [4.039], "r²SCAN+rVV10": [4.007], "rev-vdW-DF2": [4.049]}, "bonds_in_HSE06_Å": {"In–Se": [2.65], "In–In": [2.8]}, "band_gap_eV": {"HSE06": 2.27, "screened hybrid": 3.18, "r²SCAN+rVV10": 2.07, "rev-vdW-DF2": 1.46, "r²SCAN+rVV10 with spin–orbit coupling": 2.05, "G₀W₀ from r²SCAN, on HSE06's structure": 3.02}, "valence_band_from_the_vacuum_eV": {"HSE06": -6.43, "screened hybrid": -6.95, "r²SCAN+rVV10": -6.27, "rev-vdW-DF2": -6.16, "r²SCAN+rVV10 with spin–orbit coupling": -6.24}, "static_screening_length_in_r²SCAN+rVV10_Å": 40.1, "carriers_trapped_by_the_perfect_sheet": {"about": "In the same cells and methods, the sheet with no defect was searched for a pair of holes or of electrons that traps itself, from joined atoms and broken bonds, and in HSE06 for a single carrier, from a few distortions. A positive depth means that they are lower trapped than in the band, and a negative one that the state is metastable. No barrier to trapping was calculated, and none of this was checked against a measurement.", "states": [{"carriers": "a hole", "structure_in_HSE06": "No bond is made or broken. The largest moment is 0.09 μB, on Se.", "transition": "(+1/0)", "above_the_valence_band_eV": {"HSE06": -0.24, "screened hybrid": 0.2}}, {"carriers": "two holes", "structure_in_HSE06": "One In lies 1.09 Å outwards from a site of In, with 3 Se at 2.52 Å. One In lies 1.09 Å outwards from a site of In, with 3 Se at 2.52 Å. Those two sites are 2.80 Å apart, one above the other.", "transition": "(+2/0)", "above_the_valence_band_eV": {"HSE06": -0.41, "screened hybrid": -0.05, "r²SCAN+rVV10": -0.74}}]}, "formation_energy_eV_per_formula_unit": {"HSE06": -1.29, "r²SCAN+rVV10": -1.2, "rev-vdW-DF2": -0.89}}, "formation_energy_when_neutral_eV": {"from solid Ga (Cmce), solid In (I4/mmm) and solid Se (P3_121)": {"HSE06": 2.66, "r²SCAN+rVV10": 2.69, "rev-vdW-DF2": 2.12}, "on the two limits": "They are lower bounds, since a guest's own compounds with the host's elements may form first, which can raise them by several eV.", "In-rich, with Ga from solid Ga (Cmce)": {"HSE06": 1.37, "r²SCAN+rVV10": 1.49, "rev-vdW-DF2": 1.23}, "Se-rich, with Ga from solid Ga (Cmce)": {"HSE06": 1.37, "r²SCAN+rVV10": 1.49, "rev-vdW-DF2": 1.23}}, "energy_to_part_it_into_its_two_neutral_defects_eV": {"HSE06": -0.19, "r²SCAN+rVV10": -0.25, "rev-vdW-DF2": -0.2}, "charge_with_the_Fermi_level_at_mid_gap": {"HSE06": "0", "screened hybrid": "0", "r²SCAN+rVV10": "0", "rev-vdW-DF2": "0"}, "charges_stable_within_the_gap": {"HSE06": [2, 1, 0, -1], "screened hybrid": [2, 1, 0, -1]}, "charge_transition_levels": [{"transition": "(+2/+1)", "from_the_vacuum_eV": {"HSE06": -6.23, "screened hybrid": -6.36, "r²SCAN+rVV10": -6.44, "rev-vdW-DF2": -6.44, "r²SCAN+rVV10 with spin–orbit coupling": -6.44}, "above_the_valence_band_eV": {"HSE06": 0.21, "screened hybrid": 0.59, "r²SCAN+rVV10": -0.17, "rev-vdW-DF2": -0.28, "r²SCAN+rVV10 with spin–orbit coupling": -0.2}, "below_the_conduction_band_eV": {"HSE06": 2.06, "screened hybrid": 2.59, "r²SCAN+rVV10": 2.24, "rev-vdW-DF2": 1.74, "r²SCAN+rVV10 with spin–orbit coupling": 2.24}}, {"transition": "(+1/0)", "from_the_vacuum_eV": {"HSE06": -5.95, "screened hybrid": -6.01, "r²SCAN+rVV10": -6.02, "rev-vdW-DF2": -6.04, "r²SCAN+rVV10 with spin–orbit coupling": -6.01}, "above_the_valence_band_eV": {"HSE06": 0.49, "screened hybrid": 0.94, "r²SCAN+rVV10": 0.25, "rev-vdW-DF2": 0.11, "r²SCAN+rVV10 with spin–orbit coupling": 0.23}, "below_the_conduction_band_eV": {"HSE06": 1.78, "screened hybrid": 2.24, "r²SCAN+rVV10": 1.82, "rev-vdW-DF2": 1.35, "r²SCAN+rVV10 with spin–orbit coupling": 1.82}}, {"transition": "(0/-1)", "from_the_vacuum_eV": {"HSE06": -4.25, "screened hybrid": -4.36, "r²SCAN+rVV10": -4.36, "rev-vdW-DF2": -4.44, "r²SCAN+rVV10 with spin–orbit coupling": -4.35}, "above_the_valence_band_eV": {"HSE06": 2.18, "screened hybrid": 2.59, "r²SCAN+rVV10": 1.91, "rev-vdW-DF2": 1.72, "r²SCAN+rVV10 with spin–orbit coupling": 1.89}, "below_the_conduction_band_eV": {"HSE06": 0.09, "screened hybrid": 0.59, "r²SCAN+rVV10": 0.16, "rev-vdW-DF2": -0.25, "r²SCAN+rVV10 with spin–orbit coupling": 0.16}}, {"transition": "(-1/-2)", "from_the_vacuum_eV": {"HSE06": -3.66, "screened hybrid": -3.71, "r²SCAN+rVV10": -3.64, "rev-vdW-DF2": -3.83, "r²SCAN+rVV10 with spin–orbit coupling": -3.64}, "above_the_valence_band_eV": {"HSE06": 2.77, "screened hybrid": 3.24, "r²SCAN+rVV10": 2.63, "rev-vdW-DF2": 2.33, "r²SCAN+rVV10 with spin–orbit coupling": 2.6}, "below_the_conduction_band_eV": {"HSE06": -0.51, "screened hybrid": -0.06, "r²SCAN+rVV10": -0.55, "rev-vdW-DF2": -0.87, "r²SCAN+rVV10 with spin–orbit coupling": -0.55}}], "agreement_of_the_methods": "HSE06, r²SCAN+rVV10 and rev-vdW-DF2 agree on the sign of the formation energy from the elements, and span 0.57 eV, or 21% of the largest. HSE06, screened hybrid, r²SCAN+rVV10 and rev-vdW-DF2 agree on its charge at mid-gap. From the vacuum, the 4 functionals' (+2/+1) levels span 0.21 eV, or 9% of HSE06's gap. From the vacuum, the 4 functionals' (+1/0) levels span 0.09 eV, or 4% of HSE06's gap. From the vacuum, the 4 functionals' (0/-1) levels span 0.19 eV, or 8% of HSE06's gap. From the vacuum, the 4 functionals' (-1/-2) levels span 0.19 eV, or 8% of HSE06's gap.", "states": [{"charge": 2, "method": "HSE06", "net_spin_μB": 0, "structure": "One Ga lies 0.20 Å inwards and 0.59 Å sideways from a site of In, with 2 Se at 2.39 Å and 1 In at 2.66 Å. A site of Se is empty, and around it In–In is 4.93 Å, against 4.04 Å in the perfect sheet. The two sites are 2.64 Å apart.", "Bader_charges_e": ["Ga +0.64"], "one_electron_levels_in_the_gap_eV": {"HSE06": ["1.64: empty, 60% on In, 25% on Se, 15% on Ga"], "r²SCAN+rVV10 with spin–orbit coupling": ["1.19 (×2): empty", "1.91 (×2): empty", "1.95 (×2): empty", "2.01 (×2): empty"]}, "charge_correction_eV": 2.68, "nearest_atoms": ["Ga 0.00 -1.46 1.11", "Se 1.89 -1.98 2.49", "Se -1.89 -1.98 2.49", "In 0.00 -0.98 -1.50", "In 2.46 2.89 1.15", "In -2.46 2.89 1.15", "In -2.01 -4.46 1.33", "In 2.01 -4.46 1.33", "Se 4.02 1.45 2.63", "Se -4.02 1.45 2.63", "In 4.03 -0.86 1.30", "In -4.03 -0.86 1.30", "Se -2.01 4.95 2.64", "Se 2.01 4.95 2.64"]}, {"charge": 1, "method": "HSE06", "net_spin_μB": 1, "structure": "One Ga lies 0.22 Å inwards and 0.46 Å sideways from a site of In, with 2 Se at 2.40 Å and 1 In at 2.67 Å. A site of Se is empty, and around it In–In is 3.60 Å, against 4.04 Å in the perfect sheet. The two sites are 2.64 Å apart.", "largest_moments_μB": ["In 0.23", "In 0.23", "In 0.08", "In 0.08"], "Bader_charges_e": ["Ga +0.62"], "one_electron_levels_in_the_gap_eV": {"HSE06": ["0.46: up, filled, 61% on In, 35% on Se", "2.20: up, empty, 37% on Ga, 34% on In, 29% on Se", "1.23: down, empty, 63% on In, 31% on Se, 6% on Ga"], "r²SCAN+rVV10 with spin–orbit coupling": ["0.27: filled", "0.78: empty", "1.81: empty", "1.88: empty", "2.03: empty"]}, "charge_correction_eV": 0.68, "nearest_atoms": ["Ga 0.00 -1.40 1.08", "Se 1.86 -2.05 2.45", "Se -1.86 -2.05 2.45", "In 1.80 2.61 1.26", "In -1.80 2.61 1.26", "In 0.00 -0.97 -1.55", "In 2.00 -4.51 1.31", "In -2.00 -4.51 1.31", "Se 3.82 1.42 2.54", "Se -3.82 1.42 2.54", "In 3.99 -0.90 1.29", "In -3.99 -0.90 1.29", "Se -1.97 4.87 2.60", "Se 1.97 4.87 2.60"]}, {"charge": 0, "method": "HSE06", "net_spin_μB": 0, "structure": "One Ga lies 0.23 Å inwards and 0.34 Å sideways from a site of In, with 2 Se at 2.42 Å and 1 In at 2.67 Å. A site of Se is empty, and around it In–In is 3.05 Å, against 4.04 Å in the perfect sheet. The two sites are 2.64 Å apart. Of the host's atoms, these have drawn together: In–In from 4.04 to 3.05 Å.", "Bader_charges_e": ["Ga +0.61"], "one_electron_levels_in_the_gap_eV": {"HSE06": ["0.05: filled, 66% on Se, 33% on In", "0.53: filled, 58% on In, 39% on Se", "2.24: empty, 37% on In, 37% on Se, 26% on Ga"], "r²SCAN+rVV10 with spin–orbit coupling": ["0.04 (×2): filled", "0.44 (×2): filled", "1.85 (×2): empty"]}, "nearest_atoms": ["Ga 0.00 -1.34 1.08", "In -1.53 2.40 1.38", "In 1.53 2.40 1.38", "Se 1.85 -2.09 2.45", "Se -1.85 -2.09 2.45", "In 0.00 -0.94 -1.57", "Se 3.76 1.35 2.55", "Se -3.76 1.35 2.56", "In -1.99 -4.54 1.32", "In 1.99 -4.54 1.32", "Se -1.95 4.78 2.59", "Se 1.95 4.78 2.59", "In 3.98 -0.94 1.30", "In -3.98 -0.94 1.30"]}, {"charge": -1, "method": "HSE06", "net_spin_μB": 1, "structure": "One Ga lies 0.07 Å inwards and 0.28 Å sideways from a site of In, with 2 Se at 2.50 and 2.55 Å and 2 In at 2.71 and 3.14 Å. A site of Se is empty, and around it In–In is 3.02 Å, against 4.04 Å in the perfect sheet. The two sites are 2.65 Å apart. Of the host's atoms, these have drawn together: In–In from 4.04 to 3.02 Å.", "largest_moments_μB": ["Ga 0.24", "In 0.14", "In 0.10", "In 0.08", "In 0.05"], "Bader_charges_e": ["Ga +0.43"], "one_electron_levels_in_the_gap_eV": {"HSE06": ["0.08: up, filled, 66% on Se, 34% on In", "0.14: up, filled, 66% on Se, 33% on In", "0.49: up, filled, 48% on In, 45% on Se, 7% on Ga", "1.47: up, filled, 45% on In, 35% on Se, 20% on Ga", "0.09: down, filled, 66% on Se, 33% on In", "0.17: down, filled, 65% on Se, 33% on In", "0.63: down, filled, 53% on In, 41% on Se, 6% on Ga", "2.18: down, empty, 46% on In, 35% on Se, 19% on Ga"], "r²SCAN+rVV10 with spin–orbit coupling": ["0.08 (×2): filled", "0.16 (×2): filled", "0.46: filled", "0.54: filled", "1.35: filled", "1.84: empty"]}, "charge_correction_eV": 0.67, "nearest_atoms": ["Ga -0.11 -1.08 1.24", "In -1.25 1.84 1.39", "Se 1.85 -2.22 2.41", "In 1.74 2.26 1.37", "Se -1.83 -2.41 2.48", "In 0.09 -1.26 -1.45", "Se -3.66 1.05 2.57", "In -3.90 -1.24 1.33", "Se 3.92 1.13 2.55", "Se -1.81 4.38 2.56", "In 2.04 -4.65 1.33", "In 4.01 -1.18 1.30", "In -1.91 -4.76 1.30", "Se 2.13 4.60 2.64"], "next_states_found": [{"higher_by_eV": {"HSE06": 0.0}, "net_spin_μB": 1, "structure": "One Ga lies 0.07 Å inwards and 0.11 Å sideways from a site of In, with 2 Se at 2.52 Å and 1 In at 2.71 Å. A site of Se is empty, and around it In–In is 2.96 Å, against 4.04 Å in the perfect sheet. The two sites are 2.64 Å apart. Of the host's atoms, these have drawn together: In–In from 4.04 to 2.96 Å."}]}, {"charge": -2, "method": "HSE06", "net_spin_μB": 0, "structure": "One In lies 1.13 Å sideways from a site of In, with 1 Ga at 2.76 Å, 2 In at 2.84 and 2.90 Å and 1 Se at 2.89 Å. From it, that site's other neighbours are 1 Se at 3.27 Å. One Ga lies 0.37 Å sideways from a site of In, with 2 Se at 2.51 and 2.59 Å and 2 In at 2.72 and 2.76 Å. A site of Se is empty. The sheet bends by 0.1 Å across the cell.", "Bader_charges_e": ["In +0.45", "Ga +0.40"], "one_electron_levels_in_the_gap_eV": {"HSE06": ["0.02: filled, 62% on Se, 37% on In", "0.06: filled, 65% on Se, 35% on In", "0.20: filled, 66% on Se, 34% on In", "0.31: filled, 64% on Se, 33% on In", "0.69: filled, 49% on In, 45% on Se, 6% on Ga", "1.50: filled, 50% on In, 35% on Se, 15% on Ga"], "r²SCAN+rVV10 with spin–orbit coupling": ["0.04 (×4): filled", "0.06 (×2): filled", "0.19 (×2): filled", "0.33 (×2): filled", "0.67 (×2): filled", "1.48 (×2): filled"]}, "charge_correction_eV": 2.7, "nearest_atoms": ["In -0.66 1.02 1.45", "Ga 0.16 -1.61 1.29", "Se 2.21 -2.70 2.42", "In 2.11 1.87 1.49", "Se -3.25 0.54 2.64", "Se -1.49 -3.02 2.53", "Se -1.43 3.95 2.66", "In -1.33 1.61 -1.25", "In 0.50 -1.86 -1.39", "In -3.49 -1.74 1.39", "In -5.31 1.70 1.48", "Se 4.34 0.65 2.58", "In 4.34 -1.63 1.28", "In 2.41 -5.09 1.30", "In -3.39 5.17 1.52", "In 0.47 5.24 1.48", "In -1.54 -5.29 1.27"]}], "run_times": ["r²SCAN+rVV10 single point in our DFT code (36 atoms): 12 s on 4 vCPUs (AMD EPYC).", "r²SCAN+rVV10 rough relaxations of the search, up to eight in turn, in our DFT code, 16 runs (35 atoms): 62 to 590 s each on 4 vCPUs (AMD EPYC 9755).", "relaxations with a learned potential, and not DFT (35 atoms): 7 s on one shared H100.", "relaxations with the learned potential PET-MAD, and not DFT (35 atoms): 83 s on 16 vCPUs (AMD EPYC).", "r²SCAN+rVV10 single point in our DFT code, 7 runs (143 to 144 atoms): 79 to 276 s each on 16 vCPUs (AMD EPYC, AMD EPYC 9755, Intel Xeon 6975P-C).", "r²SCAN+rVV10 relaxation in our DFT code, 7 runs (143 atoms): 246 to 870 s each on 16 vCPUs (AMD EPYC 9755, Intel Xeon 6975P-C, Intel Xeon Platinum 8259CL).", "HSE06 single point in our DFT code (144 atoms): 15 s on one H200.", "HSE06 relaxation in our DFT code, 15 runs (143 atoms): 18 to 49 s each on one H100.", "HSE06 search for a lower electronic state in our DFT code, 6 runs (143 atoms): 46 to 59 s each on one H100.", "r²SCAN+rVV10 search for a lower electronic state in our DFT code, 5 runs (143 atoms): 352 to 766 s each on 16 vCPUs (AMD EPYC 9755, Intel Xeon 6975P-C).", "screened hybrid single point in our DFT code (144 atoms): 53 s on one H200.", "screened hybrid single point with a search for a lower electronic state in our DFT code, 5 runs (143 atoms): 74 to 180 s each on one H100.", "rev-vdW-DF2 single point in our DFT code (144 atoms): 48 s on 16 vCPUs (AMD EPYC).", "rev-vdW-DF2 relaxation with a search for a lower electronic state in our DFT code, 5 runs (143 atoms): 211 to 1,064 s each on 16 vCPUs (AMD EPYC 9755, Intel Xeon Platinum 8259CL).", "r²SCAN+rVV10 spin–orbit single point in our DFT code (144 atoms): 18 s on one H200.", "r²SCAN+rVV10 spin–orbit single point with a search for a lower electronic state in our DFT code, 5 runs (143 atoms): 18 to 62 s each on one H100."]}